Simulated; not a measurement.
{"formula": "Fe2MnGa", "space_group": "I4/mmm", "property": "a structure, formation energy and energy above competing phases from up to four learned potentials", "method": {"name": "a look by learned potentials, starting from the crystal as relaxed in r²SCAN", "program": "UPET 0.3.1; MACE 0.3.16; ASE 3.30", "run_in": "the learned potential PET-OMATPES", "as_run": ["Learned potentials relaxed the crystal again, with its symmetry kept, so the structure and all values here come from their relaxations and not from DFT's. They give no moments and no gap. This is PET-OMATPES's structure."], "in_general": "Up to four learned potentials, and not DFT, relax the crystal, its elements and its likeliest competing phases: PET-MAD 1.6 and PET-OMATPES, which learned r²SCAN, and PET-OMat and MACE-MPA-0, which learned PBE. The first that suits it gives the values. None has dispersion or tells magnetic orders apart. For nine in ten dense, nonmagnetic crystals, volume was within 1% of r²SCAN's, and energy above competing phases within 25 meV per atom. ASE relaxes each structure, and our own scripts compare their energies. A gas is taken as a solid, with a fixed correction to r²SCAN's gas in the potentials that learned that functional."}, "notes": ["potential | learned from | space group | volume (Å³ per atom) | formation energy (eV per atom) | height above the lowest mixture (meV per atom)", "Fixed settings of the potentials' relaxations of a crystal and its competing phases, unless a run says otherwise: BFGS moves the atoms and the cell together, in steps of up to 0.15 Å, until the forces are under 0.003 eV/Å or ten energies in a row lie within 0.04 meV per atom. It stops after 300 steps, or fewer in a cell of over 20 atoms, and has then settled only if its energy moved by under 2 meV per atom in the last fifth of those steps."], "caution": "Some of these results are doubtful; see the notes after them.", "structure": {"cell": {"a": 3.628, "c": 7.753}, "sites": [["Fe", "4d", 0, 0.5, 0.25], ["Mn", "2a", 0, 0, 0], ["Ga", "2b", 0, 0, 0.5]], "relaxed_in": "r²SCAN", "starting_structure": "a calculated one from the Materials Project"}, "values": {"volume_in_a_learned_potential_at_its_own_relaxed_structure_in_Å³_per_atom": 12.89, "formation_energy_in_a_learned_potential_at_its_own_relaxed_structures_in_eV_per_atom": -0.1, "energy_above_competing_phases_in_a_learned_potential_at_its_own_relaxed_structures_in_meV_per_atom": 61}, "notes_on_the_results": {"notes": ["Learned potentials relaxed the crystal again, with its symmetry kept, so the structure and all values here come from their relaxations and not from DFT's. They give no moments and no gap. This is PET-OMATPES's structure.", "Relaxed Fe₂MnGa: space group I4/mmm, 4 atoms in the primitive cell, 12.89 Å³ per atom, 7.61 g/cm³", "{\"group\": \"I4/mmm\", \"cell\": {\"a\": 3.601, \"c\": 7.954}, \"sites\": [[\"Fe\", \"4d\", 0, 0.5, 0.25], [\"Mn\", \"2a\", 0, 0, 0], [\"Ga\", \"2b\", 0, 0, 0.5]]}", "Neighbours: Fe has 4 Fe at 2.55 Å, 4 Mn at 2.68 Å and 4 Ga at 2.68 Å [cuboctahedron]. Mn has 4 Ga at 2.55 Å and 8 Fe at 2.68 Å [cuboctahedron]. Ga has 4 Mn at 2.55 Å and 8 Fe at 2.68 Å [cuboctahedron]. The shortest Mn–Mn distance is 3.60 Å and Ga–Ga 3.60 Å.", "PET-OMATPES | r²SCAN | I4/mmm | 12.89 | −0.100 | 61", "PET-OMat | PBE | I4/mmm | 12.08 | −0.033 | 67", "MACE-MPA-0 | PBE | I4/mmm | 12.21 | −0.056 | 27", "Each potential's energies are on its own scale. It relaxed the elements too, and the listed phases that were likeliest to compete: 17 compounds of other formulas. In PET-OMATPES the energy above these competing phases is 61 meV per atom, which is the height above the mixture.", "PET-MAD is left out, since it learned from calculations without spin. Given the above, the following numbers count as no result, and can be far off. PET-MAD gave a volume of 10.89 Å³ per atom, a formation energy of −0.174 eV per atom and a height of 11 meV per atom above the lowest mixture.", "In PET-OMATPES, the lowest mixture is 43% Fe₅Ga (structure by analogy, space group C2/m), 43% MnFeGa (from OQMD, space group Pnma) and 14% Mn₃Ga (from the Materials Project, space group P6_3/mmc), by atoms. In PET-OMat, it is 67% Fe₃Ga (from the Materials Project, space group Pm-3m), 17% elemental Mn (space group I-43m) and 17% MnGa (from the Materials Project, space group P4/mmm), by atoms. In MACE-MPA-0, it is 67% Fe₃Ga (from the Materials Project, space group P6_3/mmc), 18% Mn₆Ga₅ (structure by analogy, space group P6_3/mmc) and 15% elemental Mn (space group I-43m), by atoms. In PET-MAD, it is 71% Fe₇Ga₃ (from OQMD, space group C2/m), 25% elemental Mn (space group I-43m) and 4% elemental Ga (space group Cmce), by atoms.", "In our tests against r²SCAN, PET-OMATPES's formation energies were typically 0.05 eV too low for each Mn (with a scatter of 0.07) and 0.1 eV too high for each Fe (with a scatter of 0.15).", "Relaxing the crystal took 11 steps in PET-OMATPES (from PET-OMat's result), 13 steps in PET-OMat and 12 steps in MACE-MPA-0."], "on_the_method": {"caveats": ["In our tests against r²SCAN, PET-OMATPES's formation energies were typically 0.05 eV too low for each Mn (with a scatter of 0.07) and 0.1 eV too high for each Fe (with a scatter of 0.15)."]}}, "run_times": {"this_calculation": ["The learned potentials MACE-MPA-0, PET-MAD, PET-OMat and PET-OMATPES, relaxation in each, 23 runs: from 18 s (7 atoms) to 41 s (10 atoms) on 4 vCPUs, summing to 9.7 min."]}}